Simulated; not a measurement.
{"formula": "Pd4Pt5Al4", "space_group": "I4/m", "property": "plasma frequency and Fermi velocity", "method": {"name": "r²SCAN", "program": "The DFT code and BoltzTraP2 26.3.1", "known_error": "In our tests on 28 metals, its plasma frequencies missed the measured ones by 13% in the median and were mostly too high, most of all in the magnets Fe and FeSn, at 1.7 and 2.6 times the measured."}, "notes": ["BoltzTraP2 interpolated the bands from 3082 irreducible k-points. The sums over the Fermi surface are at 300 K, without spin–orbit coupling. The plasma frequency is Drude's, unscreened. All electrons are taken to have one mean free path λ, which isn't calculated. Correlations that make electrons heavier are left out."], "values": {"plasma_frequency_eV": 3.92, "rms_fermi_velocity_1e5_m_per_s": 4.88, "resistivity_times_mean_free_path_1e-16_ohm_m2": 17.8, "lowest_plasma_frequency_eV": 3.49, "highest_plasma_frequency_eV": 4.12, "resistivity_times_mean_free_path_along_best_axis_1e-16_ohm_m2": 17.3, "resistivity_times_mean_free_path_along_worst_axis_1e-16_ohm_m2": 18.7}, "structure": {"cell": {"a": 9.672, "c": 4.057}, "sites": [["Pd", "8h", 0.1016, 0.387, 0], ["Pt", "2a", 0, 0, 0], ["Pt", "8h", 0.3162, 0.5904, 0], ["Al", "8h", 0.1194, 0.7616, 0]], "relaxed_in": "r²SCAN", "starting_structure": "a calculated one from the Alexandria database"}, "ground_state": {"method": "r²SCAN", "program": "dft", "energy_above_hull_meV_per_atom": 32, "magnetic_order": "none"}, "notes_on_the_results": {"notes": ["The plasma frequency is 4.12 eV in the ab plane and 3.49 along c, with a root mean square of 3.92. On their own k-mesh, these sums have 0.36 states per eV and atom at the Fermi level.", "The resistivity times λ is 17.3 × 10⁻¹⁶ Ω m² in the ab plane and 18.7 along c, with a harmonic mean of 17.8."]}, "run_times": {"this_property": ["r²SCAN single point with band energies, 13 runs (13 atoms, 320 k-points): from 7 s (bands at 56 k-points) to 36 s (bands at 770 k-points) on 16 vCPUs (AMD EPYC), summing to 4.6 min.", "BoltzTraP2, band interpolation and Boltzmann transport, 5 runs (13 atoms, 7 bands): from 7 s (143 irreducible k-points) to 85 s (3,082 irreducible k-points) on 4 vCPUs (AMD EPYC), summing to 2.1 min.", "Together these used 82 vCPU-minutes."]}}